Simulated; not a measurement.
{"formula": "Ca3H5Cl", "space_group": "Cmcm", "property": "electric field gradients and quadrupole couplings", "method": {"name": "r²SCAN", "program": "dft", "known_error": "In our tests on 74 crystals, 83 quadrupole couplings of various elements lay typically 10% from the measured ones, and within 25% four times in five, though small ones can be far off."}, "notes": ["The gradients are for atoms at rest. Vzz is the tensor's principal value of largest size. A coupling is the size of eQVzz/h, for the isotope's tabulated quadrupole moment Q (Stone, IAEA, INDC(NDS)-0833, 2021). A site's number counts its element's sites in the structure's order.", "Our tests had no ²H.", "The remaining notes are on the crystal's structure and ground state.", "The gap in r²SCAN is typically 20 to 30% too narrow, by our tests."], "caution": "Some of these results are doubtful; see the notes after them.", "structure": {"cell": {"a": 3.733, "b": 12.44, "c": 10.644}, "sites": [["Ca", "4c", 0, 0.0805, 0.25], ["Ca", "8f", 0, 0.3758, 0.0427], ["H", "4a", 0, 0, 0], ["H", "8f", 0, 0.1933, 0.0694], ["H", "8f", 0, 0.4574, 0.64], ["Cl", "4c", 0, 0.8469, 0.25]], "relaxed_in": "r²SCAN", "starting_structure": "a calculated one from the Alexandria database"}, "values": {"sites": {"Ca1": {"Vzz_1e21_V_per_m2": 4.07, "asymmetry": 0.15, "isotope": "43Ca", "quadrupole_coupling_size_MHz": 4.01, "highest_NQR_line_MHz": 0.857}, "Ca2": {"Vzz_1e21_V_per_m2": -1.54, "asymmetry": 0.15, "isotope": "43Ca", "quadrupole_coupling_size_MHz": 1.52, "highest_NQR_line_MHz": 0.325}, "H1": {"Vzz_1e21_V_per_m2": -0.18, "asymmetry": 0.31, "isotope": "2H", "quadrupole_coupling_size_MHz": 0.012, "highest_NQR_line_MHz": 0.01}, "H2": {"Vzz_1e21_V_per_m2": 0.108, "asymmetry": 0.14, "isotope": "2H", "quadrupole_coupling_size_MHz": 0.0074, "highest_NQR_line_MHz": 0.0058}, "H3": {"Vzz_1e21_V_per_m2": 0.072, "asymmetry": 0.99, "isotope": "2H", "quadrupole_coupling_size_MHz": 0.005, "highest_NQR_line_MHz": 0.005}, "Cl": {"Vzz_1e21_V_per_m2": 1.38, "asymmetry": 0.66, "Vzz_axis": "along c", "isotope": "35Cl", "quadrupole_coupling_size_MHz": 2.73, "highest_NQR_line_MHz": 1.46}}}, "ground_state": {"method": "r²SCAN", "program": "dft", "energy_above_hull_meV_per_atom": 26, "magnetic_order": "none"}, "notes_on_the_results": {"notes": ["By Löwdin's projections, Cl's p orbital along the axis of Vzz holds 1.81 electrons, and the two across it 1.84 each on average. These counts move charge from anions to cations, so they compare only between sites with like neighbours, and to about 0.03 electron. In our tests an imbalance of under 0.2 electron followed the gradient poorly.", "Where the asymmetry is near 1, Vzz's sign and axis say little."]}, "run_times": {"this_property": ["r²SCAN single point with electric field gradients (18 atoms, 180 k-points): 16 s on 4 vCPUs (Intel Xeon).", "r²SCAN single point (18 atoms, 180 k-points): 28 s on 4 vCPUs (Intel Xeon).", "Together these used 2.9 vCPU-minutes."]}}